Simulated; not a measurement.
{"formula": "ZrTi2AuN", "space_group": "P4/mmm", "property": "a calculation that gave no result", "of": {"calculation": "magnetocrystalline anisotropy", "settings": {"functional": "r2SCAN", "self-consistent": false}}, "method": {"name": "magnetocrystalline anisotropy, for the crystal as relaxed in r²SCAN", "program": "dft"}, "notes": ["The remaining notes are on the crystal's structure and ground state.", "r²SCAN can give a metal moments that are too large, or that the real one lacks, and can choose the wrong order."], "structure": {"cell": {"a": 4.128, "c": 4.468}, "sites": [["Zr", "1a", 0, 0, 0], ["Ti", "2e", 0, 0.5, 0.5], ["Au", "1c", 0.5, 0.5, 0], ["N", "1b", 0, 0, 0.5]], "relaxed_in": "r²SCAN", "starting_structure": "a calculated one from the Alexandria database"}, "ground_state": {"method": "r²SCAN", "program": "dft", "energy_above_hull_meV_per_atom": 26, "magnetic_order": "antiferromagnetic"}, "notes_on_the_results": {"notes": ["The anisotropy is not settled, since the spins' response to spin–orbit coupling could not be solved."]}, "run_times": {"this_calculation": ["r²SCAN single point with force-theorem magnetic anisotropy, stopped by an error (10 atoms, 405 k-points, spin-polarised): 24 s on 16 vCPUs (AMD EPYC)."]}}